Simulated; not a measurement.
{"formula": "ZrSi2O6", "space_group": "C2/c", "property": "pair of antisites", "of": {"defect": "Si and Zr on each other's sites", "charge": 0}, "method": {"name": "r²SCAN supercell, relaxed in a fixed cell", "program": "dft", "known_error": "It wasn't checked against measurement; in our tests larger cells changed it by up to 0.52 eV, and may change it by more where the two atoms aren't neighbours or leave their sites."}, "notes": ["Two nearby atoms of unlike elements, from among Si and Zr, were exchanged in a supercell of 108 atoms that repeats every 10.7 Å, and all atoms were relaxed in the fixed cell.", "Only the neutral defect was calculated, though in a crystal with a gap a charged one may cost less.", "The remaining notes are on the crystal's structure and ground state.", "The gap in r²SCAN is typically 20 to 30% too narrow, by our tests."], "structure": {"cell": {"a": 9.901, "b": 9.202, "c": 5.373, "beta": 109.2}, "sites": [["Zr", "4e", 0, 0.1175, 0.25], ["Si", "8f", 0.2011, 0.4208, 0.2432], ["O", "8f", 0.1228, 0.0643, 0.6418], ["O", "8f", 0.1447, 0.2553, 0.2124], ["O", "8f", 0.1442, 0.4998, 0.9595]], "relaxed_in": "r²SCAN", "starting_structure": "a calculated one from the Alexandria database"}, "values": {"energy_to_exchange_two_nearby_atoms_eV": 2.61}, "ground_state": {"method": "r²SCAN", "program": "dft", "energy_above_hull_meV_per_atom": 58, "magnetic_order": "none"}, "notes_on_the_results": {"notes": ["The cheapest pair is Si–Zr (3.43 Å), whose exchange takes 2.61 eV.", "The mean distance to the atoms that were nearest to each site goes from 1.63 to 1.96 Å with Zr on Si's site (4 O) and from 2.04 to 1.75 Å with Si on Zr's site (4 O, which end at 1.65 to 1.86 Å). The distances that shorten by 0.4 Å or more, to under 3.6 Å, are 1 O–Si from 2.25 to 1.81 Å, 1 O–Zr from 3.25 to 2.56 Å, 1 Si–Zr from 4.08 to 3.56 Å, 1 O–Zr from 4.20 to 3.56 Å, 2 O–O from 2.95 to 2.49 Å, 1 O–O from 3.23 to 2.48 Å and 4 more, which may include new bonds. In all, 2 O move by 0.6 to 0.8 Å.", "The crystal's gap in r²SCAN is 5.59 eV, and the swap leaves no level deep in it, and no free electrons or holes. Its filled levels lie up to about 0.2 eV above the valence band.", "A learned potential (PET-OMat) gave DFT its first guesses, and found no other low minimum by pushing the atoms around this pair, leaving aside any in which it goes back. Also relaxed: Si–Zr (3.32 Å), 0.49 eV higher; Si–Zr (3.46 Å), 0.88 eV higher."]}, "run_times": {"this_property": ["The learned potential PET-OMat, relaxations of a supercell with an antisite pair (108 atoms, 3 defect positions): 1.9 min on 16 vCPUs (Intel Xeon).", "r²SCAN relaxation in a fixed cell, 4 runs (108 atoms, 4 k-points, 6 steps): 19 to 42 s each on 16 vCPUs, summing to 2.0 min.", "r²SCAN single point, 7 runs (108 atoms): from 20 s (4 k-points, spin-polarised) to 67 s (12 k-points) on 16 vCPUs, summing to 5.3 min.", "r²SCAN single point, 2 runs (18 atoms): 6 s (24 k-points) and 24 s (72 k-points) on 4 vCPUs.", "Together these used 2.5 vCPU-hours.", "Its runs, timed or not, include those on the perfect crystal."]}}